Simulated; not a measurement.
{"formula": "FePd5S", "space_group": "P4/mmm", "property": "magnetic moments under pressure", "method": {"name": "r²SCAN, from cells of slightly less and more volume with the shape and atoms relaxed, at 0 K", "program": "dft", "known_error": "In our tests of r²SCAN on three strongly magnetic metals, the net moment's fall with pressure was within 12% of the measured one in two of them, but three times too small in YFe₂, and in 29 crystals whose d ln m/d ln V was 1 or more, another meta-GGA found no magnetic order in half, and typically differed by a factor of two in the rest."}, "notes": ["The remaining notes are on the crystal's structure and ground state.", "r²SCAN can give a metal moments that are too large, or that the real one lacks, and can choose the wrong order."], "structure": {"cell": {"a": 3.917, "c": 6.826}, "sites": [["Fe", "1a", 0, 0, 0], ["Pd", "1c", 0.5, 0.5, 0], ["Pd", "4i", 0, 0.5, 0.2805], ["S", "1d", 0.5, 0.5, 0.5]], "relaxed_in": "r²SCAN", "starting_structure": "a calculated one from the Alexandria database"}, "values": {"log_moment_slope_with_log_volume": 0.27, "hydrostatic_bulk_modulus_GPa": 163}, "ground_state": {"method": "r²SCAN", "program": "dft", "energy_above_hull_meV_per_atom": 38, "magnetic_order": "antiferromagnetic"}, "notes_on_the_results": {"notes": ["With 2% less and more volume (steps of 0.02 in ln V), and the shape and atoms relaxed, in the same magnetic order, the pressure changes by +3.44 and −3.08 GPa, which is a bulk modulus of 163 GPa. Each 1% of volume changes a by 0.32% and c by 0.35%.", "The integral of the spin density's size, which is 0.69 μB per atom, changes by −0.52% when squeezed and by +0.54% when stretched, so d ln m/d ln V is 0.27."]}, "run_times": {"this_property": ["r²SCAN relaxation in a fixed cell, 5 runs (14 atoms, 486 k-points, spin-polarised): from 19 s (1 step) to 26 s (3 steps) on 16 vCPUs (AMD EPYC), summing to 1.9 min."]}}